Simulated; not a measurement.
{"formula": "Al3BC3", "space_group": "P6_3cm", "property": "point defect", "of": {"defect": "Co on Al's site", "site": ["Al", "6c", 0.3474, 0, 0.8894]}, "method": {"name": "r²SCAN supercell at one k-point, searched from several starting structures in PBEsol, corrected for its size, and set against HSE06's band edges", "program": "VASP 6.6.1, with our DFT code for the band edges and the permittivity, and pydefect 0.10.1 for the correction", "known_error": "Twenty-nine levels of Ti to Cu, nearly all in tetrahedral semiconductors, were 0.2 eV from measured ones on average, but both in gaps of over 3.5 eV were 0.8 too high; formation energies were 0.5 eV off for Schottky and Frenkel pairs, nearly all in halides, and a like calculation of neutral oxygen vacancies was 0.8 eV off."}, "notes": ["An electron that might trap itself beside it wasn't sought. Only the nearest neighbours are listed, so longer bonds may be left out. HSE06 often makes so wide a gap too narrow, by a few tenths of an eV or, in the widest, by over 2 eV, so levels may lie further from one edge or both than is given, and one just inside the true gap may be missed. The edges' error also passes into the formation energies of charged states, and of those with a shallow or localised carrier.", "The remaining notes are on the crystal's structure and ground state.", "The gap in r²SCAN is typically 20 to 30% too narrow, by our tests."], "caution": "Some of these results are doubtful; see the notes after them.", "structure": {"cell": {"a": 5.901, "c": 15.854}, "sites": [["Al", "2a", 0, 0, 0], ["Al", "4b", "1/3", "2/3", 0.0288], ["Al", "6c", 0.3201, 0, 0.1442], ["Al", "6c", 0.3474, 0, 0.8894], ["B", "2a", 0, 0, 0.2767], ["B", "4b", "1/3", "2/3", 0.2608], ["C", "2a", 0, 0, 0.186], ["C", "2a", 0, 0, 0.3665], ["C", "4b", "1/3", "2/3", 0.1702], ["C", "4b", "1/3", "2/3", 0.3512], ["C", "6c", 0.3331, 0, 0.0169]], "relaxed_in": "r²SCAN", "starting_structure": "a calculated one from the Alexandria database"}, "values": {"host_band_gap_eV": 2.58, "stable_charges": [1, 0, -1, -2], "transition_levels": [{"charges": "+1/0", "above_valence_band_eV": 0.44, "below_conduction_band_eV": 2.14}, {"charges": "0/-1", "above_valence_band_eV": 0.85, "below_conduction_band_eV": 1.73}, {"charges": "-1/-2", "above_valence_band_eV": 2.12, "below_conduction_band_eV": 0.46}], "formation_energy_with_fermi_level_at_valence_band_top_eV": {"+2": 3.06, "+1": 3.05, "0": 3.48, "-1": 4.33, "-2": 6.45, "-3": 9.31}, "formation_energy_with_fermi_level_in_mid_gap_eV": 3.04, "growth_for_these_energies": {"favours_the_defect": "most", "chemical_potentials_from_elements_at_0_K_eV": {"Co": -0.62, "Al": -0.46}, "in_equilibrium_with": ["elemental C", "solid B₄C from the Materials Project", "solid CoAl from the Materials Project"]}, "unpaired_electrons": {"+1": null, "0": null, "-1": 3, "-2": 2}, "capture_of_a_carrier": {"charge_before": 0, "captures": "electron", "zero_phonon_line_eV": 1.73, "relaxation_energy_eV": 0.42, "mean_phonon_energy_meV": 76, "huang_rhys_factor": null, "classical_barrier_to_nonradiative_capture_eV": 1.04, "emission_peak_if_radiative_eV": 1.31, "emission_width_at_300_K_eV": 0.44}}, "ground_state": {"method": "r²SCAN", "program": "our DFT code", "energy_above_hull_meV_per_atom": 0, "magnetic_order": "none"}, "notes_on_the_results": {"notes": ["Charges from +2 to −4 were calculated, in a supercell of 126 atoms whose images lie 10.2 Å apart. There, at one mean-value k-point, away from Γ, VASP relaxed 44 defect structures with PBEsol, and then, with r²SCAN, the best at each charge that the defect held. A relaxation stops, often at its first step in the second functional, once it is predicted to gain under 4 meV more in the first or 8 meV in the second, and that gain is counted. One that runs out of steps may have up to 50 meV left. The size correction (after Kumagai and Oba) uses a static permittivity of 8.8 to 16.7 by axis. Of three sites it is on the one that is lowest at a charge of 0, by 0.14 and 0.15 eV in PBEsol. Its other charges were started only there, and on another site its levels may differ. Of the four sites that Al has, only three were calculated.", "Aligned by the mean electrostatic potential, HSE06's valence-band top lies 0.43 eV below r²SCAN's, and its conduction-band bottom 0.04 eV above r²SCAN's, whose gap is 2.10 eV with the supercell's settings. Unless it is said below, a deep level stays put while those edges move, so its depth changes by that edge's shift.", "At a charge of 0, with four unpaired electrons and 77% of the atoms' spin on one Co, it has 4 C at 2.01 to 2.12 Å, where Al had 4 C at 2.02 to 2.08 Å. At a charge of −1, with three unpaired electrons and 87% of the atoms' spin on one Co, it has 4 C at 2.08 to 2.15 Å, where Al had 4 C at 2.02 to 2.08 Å. At a charge of +1, with one unpaired electron and 77% of the atoms' spin on one Co, it has 4 C at 1.96 to 2.02 Å, where Al had 4 C at 2.02 to 2.08 Å. At a charge of −2, with two unpaired electrons and 86% of the atoms' spin on one Co, it has 4 C at 2.07 to 2.35 Å and 3 B at 2.30 to 2.35 Å, where Al had 4 C at 2.02 to 2.08 Å, and lies 0.3 Å off the site.", "At a charge of 0 the defect can capture an electron from the conduction-band bottom, which frees 1.73 eV. The atoms then move, by 3.9 amu^½ Å in mass-weighted distance, and give 0.42 eV to phonons, so the emission peaks at 1.31 eV. Of that relaxation, 0.10 eV is the correction for the cell's size, mostly for the ions' polarisation beyond it. The motion and its forces are only those within the cell. By the forces that set off that motion, the phonons' mean energy is 76 meV, and so the Huang–Rhys factor is 5.4. That makes the band 0.42 eV wide at half its height in the cold, and 0.44 eV at 300 K. The two states' parabolas cross 1.0 eV up, which is the classical barrier to capture without light. Any error in HSE06's gap passes into these energies. Stiff modes rule the phonons' mean energy, and far softer ones the atoms' motion, so that Huang–Rhys factor can't be trusted. This isn't the light of a transition within Co's own d or f shells, which wasn't calculated. In our tests in GaN, this method's emission peaks were 0.15 to 0.9 eV too low.", "Where Co has a partly filled d or f shell, its levels are less sure, since r²SCAN misplaces such a shell. The spin isn't settled, since with three unpaired electrons the charge of +1 lies only about 0.05 eV higher than with one; and with two unpaired electrons the charge of 0 lies only about 0.01 eV higher than with four.", "With the Fermi level at the valence-band top, the formation energy is 13.08 eV at a charge of −4. By these runs that charge is never stable, and in a larger cell the defect may not keep it."]}, "run_times": {"this_property": ["Our DFT code, r²SCAN single point (42 atoms, 32 k-points): 20 s on 4 vCPUs (Intel Xeon).", "Our DFT code, HSE06 single point with band energies (42 atoms, 32 k-points, bands at 1 k-point): 2.8 min on 16 vCPUs (Intel Xeon).", "Our DFT code, r²SCAN single point with band energies (42 atoms, 50 k-points, bands at 4 k-points): 18 s on 16 vCPUs (Intel Xeon).", "Our DFT code, r²SCAN DFPT Γ-point phonons, permittivity and Born charges with their ground state (42 atoms, 50 k-points, further k-points of its own for the field's response): 4.0 min on 16 vCPUs (Intel Xeon).", "pydefect, finite-size charge corrections, 48 runs: 2 to 7 s each on 4 vCPUs, summing to 2.3 min.", "Its runs, timed or not, include those on the perfect crystal, and any on an element, but not those behind its hull of competing phases."]}}